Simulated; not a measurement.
{"formula": "PdTiF6", "space_group": "R-3", "property": "lattice thermal conductivity", "of": {"temperature_K": 600}, "method": {"name": "the phonons' Boltzmann equation with three-phonon, four-phonon and isotope scattering but none by spins, and wave-like tunnelling between branches, on forces from r²SCAN", "program": "The DFT code, phono3py 4.13 and FourPhonon 1.3, with our own scripts for the force constants", "known_error": "In our test of r²SCAN near 300 K on 7 crystals with such strongly damped phonons, it was typically a factor of 1.4 from the measured value, and mostly too low. None of those was a metal or a magnet, or held hydrogen."}, "notes": ["The crystal is taken as perfectly ordered, and any mixing of its elements on one kind of site, as in a solid solution, would usually lower the conductivity, and greatly if their masses differ widely.", "The conductivity is a mean over directions, for the perfect lattice as it is at 0 K, whether or not that survives to this temperature.", "The force constants were fitted to the forces in 84 randomly displaced supercells, with Born charges found by perturbation theory with PBEsol+U, on the crystal as relaxed in that, with a U of 3.5 eV on Pd.", "The strongest bonds set the cubic forces' share, which says little of a loosely held atom.", "The carriers' medians are weighted by the heat that each mode carries, and that of the free path needn't be the product of the other two. These medians follow whichever modes still carry the heat, so more scattering can raise them.", "Branches are counted from the lowest at each wavevector.", "The phonons' mesh has 1,089 wavevectors, and a listed mode's share of the heat is that of all its equivalent wavevectors together. The modes nearest Γ also stand for the longer waves that the mesh misses, so their shares, and those of the lowest frequencies, depend on the mesh. The four-phonon rates are sampled at random, so the lifetime and share of a mode that is scattered mostly that way can be far off.", "Tunnelling between branches is in the conductivity, and is left out of the shares of the heat and of the medians.", "The heat capacity and the diffusivity too are the vibrations' alone.", "Wavevectors q are in the reciprocal axes of the conventional cell.", "The remaining notes are on the crystal's structure and ground state.", "r²SCAN can choose the wrong magnetic order, or give one to a crystal that really has none."], "caution": "Some of these results are doubtful; see the notes after them.", "values": {"conductivity_W_per_m_K": 2.3, "conductivity_by_axis_W_per_m_K": {"a": 2.1, "b": 2.1, "c": 2.8}, "isotopically_pure_conductivity_W_per_m_K": 2.3, "conductivity_in_100_nm_grains_W_per_m_K": 2.0, "conductivity_by_axis_within_one_100_nm_grain_W_per_m_K": {"a": 1.9, "b": 1.9, "c": 2.4}, "frequency_below_which_heat_is_carried_in_100_nm_grains_cm-1": {"50%": 54, "90%": 171}, "percent_of_heat_by_the_lowest_three_branches_in_100_nm_grains": 83, "lattice_thermal_diffusivity_mm2_per_s": 0.8, "isochoric_heat_capacity_MJ_per_m3_K": 2.91, "heat_carriers": {"median_free_path_nm": 9.5, "median_speed_km_per_s": 2.9, "median_lifetime_ps": 2.9, "percent_of_heat_capacity_that_carries_half_the_heat": 1.3}, "frequency_below_which_heat_is_carried_cm-1": {"50%": 48, "90%": 151}, "percent_of_heat_by_frequency_cm-1": {"0 to 50": 53, "50 to 100": 32, "100 to 150": 4, "150 to 200": 2, "200 to 250": 1, "250 to 300": 1, "300 to 350": 2, "over 350": 4}, "percent_of_heat_by_branch": {"1": 40, "2": 32, "3": 14, "4": 1, "5": 1, "6": 1, "7 to 24": 11}, "modes_that_carry_the_most_heat": [{"branch": 1, "at": "q = (1/11, 0, 0)", "equivalent_wavevectors": 6, "frequency_cm-1": 12, "speed_km_per_s": 3.1, "lifetime_ps": 30, "percent_of_heat": 5.6}, {"branch": 2, "at": "q = (1/11, 0, 0)", "equivalent_wavevectors": 6, "frequency_cm-1": 19, "speed_km_per_s": 3.9, "lifetime_ps": 15, "percent_of_heat": 4.2}, {"branch": 2, "at": "q = (0, 1/11, 1/3)", "equivalent_wavevectors": 6, "frequency_cm-1": 23, "speed_km_per_s": 3.6, "lifetime_ps": 13, "percent_of_heat": 3.1}, {"branch": 3, "at": "q = (1/11, 0, 0)", "equivalent_wavevectors": 6, "frequency_cm-1": 26, "speed_km_per_s": 4.5, "lifetime_ps": 7.0, "percent_of_heat": 2.6}, {"branch": 1, "at": "q = (0, 1/11, 1/3)", "equivalent_wavevectors": 6, "frequency_cm-1": 18, "speed_km_per_s": 2.3, "lifetime_ps": 22, "percent_of_heat": 2.3}, {"branch": 1, "at": "q = (1/11, 1/11, 0)", "equivalent_wavevectors": 6, "frequency_cm-1": 19, "speed_km_per_s": 2.4, "lifetime_ps": 16, "percent_of_heat": 1.4}, {"branch": 2, "at": "q = (1/11, 0, 1/3)", "equivalent_wavevectors": 6, "frequency_cm-1": 35, "speed_km_per_s": 4.2, "lifetime_ps": 4.3, "percent_of_heat": 1.4}, {"branch": 1, "at": "q = (1/11, 0, 1/3)", "equivalent_wavevectors": 6, "frequency_cm-1": 17, "speed_km_per_s": 1.7, "lifetime_ps": 26, "percent_of_heat": 1.4}], "heat_capacity_weighted_anharmonic_linewidth_percent_of_frequency": 7.9, "cubic_forces_at_classical_thermal_displacements_percent_of_harmonic": 29, "four_phonon_percent_of_heat_carrying_phonons_scattering": 31, "tunnelling_percent_of_conductivity": 21}, "structure": {"cell": {"a": 5.152, "c": 14.113}, "sites": [["Pd", "3a", 0, 0, 0], ["Ti", "3b", 0, 0, 0.5], ["F", "18f", 0.0276, 0.3801, 0.2435]], "relaxed_in": "r²SCAN", "starting_structure": "a calculated one, made by putting other elements into a structure from the Materials Project or the Crystallography Open Database and relaxing it with the learned potential PET-OMat"}, "ground_state": {"method": "r²SCAN", "program": "dft", "energy_above_hull_meV_per_atom": 0, "magnetic_order": "antiferromagnetic"}, "notes_on_the_results": {"notes": ["The forces are those of the antiferromagnetic state that was calculated, at 0 K. Its spins then have less symmetry than the crystal, so the fit averages the force constants over their domains, and misses the harmonic forces by 0.3%. Heat that the spins carry is left out, and so is their scattering of phonons. That scattering would lower the lattice's part, above all where the spins are disordered. In our test at 300 K, MnF₂, MnO and MnTe, and NiO and Fe₂O₃ with a U, came out at 0.7 to 1.4 times their measured conductivities, but Cr₂O₃ at 3.4 times.", "The conductivity would be 39% higher without four-phonon scattering, and unchanged in the relaxation-time approximation.", "Our own correction for the longest sound waves, which phono3py's mesh samples poorly, gives 9% of the conductivity.", "The grains' walls are taken to scatter every phonon. The conductivity in grains includes 0.48 W/(m K) of tunnelling, which was calculated again with the walls' scattering added to the modes' widths. The values by axis within one grain include tunnelling.", "Tunnelling isn't calculated again for the mean values without four-phonon scattering and with one isotope of each element, but is held at 0.48 W/(m K).", "By the fitted force constants, the lowest optical mode at Γ is 118 cm⁻¹, with 100% of its kinetic energy on F; and the lowest mode of the waves that double the cell, at q = (0, 1/2, 1), is 60 cm⁻¹, with 51% of its kinetic energy on Pd, 32% on F and 17% on Ti. A mode can be low because its atoms are heavy, so these shares needn't show which atom is held most loosely.", "At 600 K its phonons are strongly damped. Heat then also shifts their frequencies, which is left out, and can change the value by a third or more.", "A separate calculation of its harmonic spectrum, by frozen waves, found no imaginary mode at its own wavevectors.", "The remaining notes are on the crystal's structure and ground state.", "Without a U, the gap in r²SCAN of a compound with moments on an open d shell can be several times too narrow."]}, "run_times": {"this_property": ["Drawing of randomly displaced supercells: 4 s on 4 vCPUs (AMD EPYC).", "r²SCAN single point, 82 runs (spin-polarised): from 20 s (48 atoms, 6 k-points) to 3.7 min (80 atoms, 6 k-points) on 4 vCPUs, summing to 90 min.", "r²SCAN single point, 4 runs (80 atoms, 6 k-points, spin-polarised): 3 to 4 s each on one H100 GPU, summing to 14 s.", "r²SCAN single point, 2 runs (80 atoms, 6 k-points, spin-polarised): 30 to 38 s each on 16 vCPUs (AMD EPYC).", "PBEsol+U single point, 2 runs (16 atoms, spin-polarised): 30 s (168 k-points) and 31 s (48 k-points) on 4 vCPUs (Intel Xeon).", "PBEsol+U relaxation (16 atoms, 48 k-points, spin-polarised, 6 steps): 15 s on 16 vCPUs (AMD EPYC).", "PBEsol+U single point with band energies, 2 runs (16 atoms, 168 k-points, spin-polarised): 63 s (bands at 52 k-points) and 68 s (bands at 132 k-points) on 4 vCPUs (Intel Xeon Platinum 8488C).", "PBEsol+U DFPT permittivity and Born charges with their ground state (16 atoms, 75 k-points, 144-point k-mesh for the field's response in a reduced basis, spin-polarised): 3.1 min on 16 vCPUs (AMD EPYC).", "phono3py and FourPhonon, phonon Boltzmann transport with three-phonon scattering and randomly sampled four-phonon processes, after a fit of force constants to given forces (8 atoms, 1,089 three-phonon q-points): 3.3 min on 16 vCPUs (AMD EPYC).", "Together these used 8.3 vCPU-hours and 14 s of an H100."]}}